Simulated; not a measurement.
{"formula": "La8Ru3Rh2", "space_group": "C2/m", "property": "plasma frequency and Fermi velocity", "method": {"name": "r²SCAN", "program": "The DFT code and BoltzTraP2 26.3.1", "known_error": "In our tests on 28 metals, its plasma frequencies missed the measured ones by 13% in the median and were mostly too high, most of all in the magnets Fe and FeSn, at 1.7 and 2.6 times the measured."}, "notes": ["BoltzTraP2 interpolated the bands from 1107 irreducible k-points. The sums over the Fermi surface are at 300 K, without spin–orbit coupling. The plasma frequency is Drude's, unscreened. All electrons are taken to have one mean free path λ, which isn't calculated. Correlations that make electrons heavier are left out."], "caution": "The crystal's structure or ground state is in some doubt; see the notes after the results.", "structure": {"cell": {"a": 12.928, "b": 8.477, "c": 7.107, "beta": 90.49}, "sites": [["La", "4i", 0.1122, 0, 0.3303], ["La", "4i", 0.3836, 0, 0.6589], ["La", "8j", 0.1271, 0.2482, 0.8334], ["Ru", "2a", 0, 0, 0], ["Ru", "4h", 0, 0.2673, 0.5], ["Rh", "4i", 0.2453, 0, 0.9941]], "relaxed_in": "r²SCAN", "starting_structure": "a calculated one from the Alexandria database"}, "values": {"plasma_frequency_eV": 1.86, "rms_fermi_velocity_1e5_m_per_s": 3.62, "resistivity_times_mean_free_path_1e-16_ohm_m2": 55.1, "lowest_plasma_frequency_eV": 1.74, "highest_plasma_frequency_eV": 1.94, "resistivity_times_mean_free_path_along_best_axis_1e-16_ohm_m2": 51.5, "resistivity_times_mean_free_path_along_worst_axis_1e-16_ohm_m2": 60.8}, "ground_state": {"method": "r²SCAN", "program": "dft", "energy_above_hull_meV_per_atom": 49, "magnetic_order": "none"}, "notes_on_the_results": {"notes": ["The plasma frequency is 1.94 eV at 24° from c, 1.90 along b and 1.74 at 5° from [101], with a root mean square of 1.86. On their own k-mesh, these sums have 0.30 states per eV and atom at the Fermi level.", "The resistivity times λ is 51.5 × 10⁻¹⁶ Ω m² along b, 53.8 at 12° from c and 60.8 at 12° from the normal to the bc plane, with a harmonic mean of 55.1.", "The remaining notes are on the crystal's structure and ground state.", "Started from a learned potential's guess instead, DFT relaxes the crystal into another form, with space group C2/m and 29.69 Å³ per atom, which is 9 meV per atom lower, and which the energy above the hull doesn't count."]}, "run_times": {"this_property": ["r²SCAN single point with band energies, 8 runs (13 atoms, 120 k-points): from 20 s (bands at 60 k-points) to 70 s (bands at 320 k-points) on 16 vCPUs (AMD EPYC), summing to 6.7 min.", "BoltzTraP2, band interpolation and Boltzmann transport, 4 runs (13 atoms): from 2 s (6 bands, 60 irreducible k-points) to 7 s (7 bands, 1,107 irreducible k-points) on 4 vCPUs (AMD EPYC), summing to 15 s.", "Together these used 1.8 vCPU-hours."]}}